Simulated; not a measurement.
{"material": "Er₃Si₅ on GaAs(001)", "family": "semiconductors under one contact", "design": {"semiconductor": "GaAs", "face": "(001)", "contact": "Er3Si5"}, "name": "Er₃Si₅ on GaAs(001)", "semiconductor": "GaAs", "semiconductor_face": "(001)", "contact": "Er3Si5", "contact_structure": "AlB₂ type with ordered vacancies", "contact_space_group": "P-62m", "spin": "none, so any magnetic order is left out", "terminating_element": null, "segregated_element": null, "method": "Periodic cells of alternating semiconductor and contact, each with two interfaces and its own orientation of the contact, which takes the strain. The learned potential PET-MAD chose each cell's endings and arrangement. Our DFT code then relaxed all but the semiconductor's middle in r²SCAN (PAW, 480 eV). A barrier joins r²SCAN's Fermi level to the bulk's HSE06 band edges through the electrostatic potential in that middle, with spin–orbit coupling in the valence edge. It and the interface energy are means of the cell's two interfaces. The interface energy is against the bulk semiconductor and the strained contact, whose strain energy is the learned potential's, at the chemical potentials given, which are in the middle of any range that is left free, and against the pure element for any added atoms. That with no reservoir has each cell at the potentials that favour it least, of those that the two crystals allow. A relaxation has settled once its forces are under 0.12 eV/Å and the next step promises under 0.03 eV, or once they are under 0.35 eV/Å and two steps have gained under 0.03 eV.", "check_against_measurements": {"summary": "The calculated electron barriers were compared with 84 published values, for cleanly laid metals and a few silicides on 16 semiconductors, and their difference between two semiconductors under one contact was 0.42 eV off (root mean square), or 0.38 eV without two partly finished cases. Diamond, SiC, GaN and ZnO were then set aside, as their barriers had been 0.6 to 1.2 eV off in separate checks of changing the contact, and on the other eleven it was 0.30 eV off, against 0.58 eV for predicting none, with barriers that were 0.16 eV too low on average, and nearly 0.4 eV on ZnS, ZnTe and CdTe. The difference between two contacts on one III–V crystal was worse than predicting none, and so was that between two nitrides or other such compounds on Si or Ge. On Ge, counting a later comparison, six of the seven contacts that were calculated under 0.35 eV measure 0.49 to 0.60. The ordered alloys, InAs, GaSb, AlSb, AlP, BP, BAs, BeTe, CdSe, the polar faces of CdS, compound contacts on any of these but Si and Ge, hole barriers, interface energies and the effect of changing the face are unchecked.", "properties": {"electron barrier": {"bar": "missed, with an error in a change of 0.42 eV, against a bar of 0.40 and 1.50 for predicting no change, once two partly finished cases are counted", "least_change_taken_as_resolved": "0.45 eV"}}, "failed": {"a barrier's change between two contacts on one III–V crystal": "an error in a change of 0.22 eV, against a bar of 0.40 and 0.17 for predicting no change", "a barrier's change between two nitrides or other such compounds on Si or Ge": "an error in a change of 0.36 eV, against a bar of 0.40 and 0.26 for predicting no change"}}, "known_limit": "Where our DFT code holds a lanthanide's 4f shell in the core, it uses pslibrary's PAW files with an added f projector. That projector was set by agreement with VASP, so a repeat in VASP isn't wholly independent.", "notes": ["arsenic's chemical potential is against its layers as r²SCAN relaxed them, which lie much further apart than in grey arsenic", "the 4f electrons of Er are held in the core, as for a trivalent atom", "every interface is clean and at 0 K; the search lets the outer 3 to 4 Å of each crystal mix, which for a reactive metal can take up most or all of the contact, as that may be only 11 Å thick", "the search is short and can miss the lowest arrangement, and the barriers have no image lowering or band bending", "the k-mesh is shifted to leave out the zone's centre, so states at a band's very edge aren't sampled; a negative barrier means that the Fermi level lies in the band, and its size is rough", "VASP supplied the band edges' small steps from the k-mesh to the true extrema, and the spin–orbit shift", "the learned potential was given Y in place of Er"], "caution": "Some of these results are doubtful; see the notes after them.", "electron_barrier_eV": 0.29, "hole_barrier_eV": 0.94, "hse06_band_gap_eV": 1.23, "interface_energy_J_per_m2": -0.04, "interface_energy_with_no_reservoir_J_per_m2": 0.77, "values_are": "means over the cells", "cells_without_a_result": 0, "barrier_standard_error_eV": 0.17, "barrier_standard_error_is": "from the difference between a cell's two interfaces", "chemical_potentials_against_the_elements_eV": {"Ga": -0.45, "As": -0.45, "Er": -0.93, "Si": -0.56}, "cells": [{"contact_face": "(11-20)", "contact_strains_percent": [6.4, -2.6], "area_angstrom2": 96.5, "formula": "As52Er33Ga47Si40", "electron_barrier_eV": 0.4, "hole_barrier_eV": 0.82, "interface_energy_J_per_m2": -0.06, "rough_electron_barriers_at_the_semiconductors_upper_and_lower_faces_from_the_field_in_its_middle_eV": [0.74, 0.06], "k_mesh": [4, 2, 1], "largest_force_eV_per_angstrom": 0.063, "relaxation_settled": true, "thickest_mixed_layer_angstrom": 4.7, "contact_atoms": 73, "contact_atoms_over_3.6_angstrom_from_the_semiconductors": 42, "structure_from_the_learned_potential": {"lattice_angstrom": [[8.019, 0.0, 0.0], [0.0, 12.029, 0.0], [-0.148, -6.02, 39.678]], "species": ["Si", "Si", "Si", "Si", "Si", "Si", "Si", "Si", "Si", "Si", "Er", "Er", "Er", "Er", "Er", "Er", "As", "As", "As", "As", "As", "As", "Ga", "Ga", "Ga", "Ga", "Ga", "Er", "As", "As", "As", "As", "As", "As", "Ga", "Ga", "Ga", "Ga", "Ga", "Ga", "As", "As", "As", "As", "As", "As", "Ga", "Ga", "Ga", "Ga", "Ga", "Ga", "As", "As", "As", "As", "As", "As", "Ga", "Ga", "Ga", "Ga", "Ga", "Ga", "As", "As", "As", "As", "As", "As", "Ga", "Ga", "Ga", "Ga", "Ga", "Ga", "As", "As", "As", "As", "As", "As", "Ga", "Ga", "Ga", "Ga", "Ga", "Ga", "As", "As", "As", "As", "As", "As", "Ga", "Ga", "Ga", "Ga", "Ga", "Ga", "As", "As", "As", "As", "As", "As", "Ga", "Er", "Ga", "Ga", "Er", "Ga", "As", "As", "As", "Ga", "Si", "As", "Er", "Er", "Er", "Er", "Er", "Er", "Si", "Si", "Si", "Si", "Ga", "Si", "Si", "Si", "Si", "Si", "Er", "Er", "Er", "Er", "Er", "Er", "Si", "Si", "Si", "Si", "Si", "Si", "Si", "Si", "Si", "Si", "Er", "Er", "Er", "Er", "Er", "Er", "Si", "Si", "Si", "Si", "Si", "Si", "Si", "Si", "Si", "Si", "Er", "Er", "Er", "Er", "Er", "Er"], "cartesian_positions_angstrom": [[4.011, 12.022, -16.455], [0.002, 12.024, -15.213], [4.015, 4.012, -15.037], [4.015, 8.022, -15.028], [0.006, 7.78, -14.991], [0.004, 4.24, -14.998], [4.01, 10.404, -14.344], [4.01, 1.643, -14.335], [0.002, 9.988, -13.975], [0.001, 2.033, -13.985], [2.023, 12.03, -12.866], [6.002, 12.029, -12.866], [2.042, 8.032, -12.797], [2.046, 3.992, -12.803], [5.982, 8.03, -12.796], [5.983, 3.994, -12.803], [0.006, 6.011, -12.308], [4.013, 6.012, -12.156], [4.014, 10.022, -11.518], [4.017, 2.002, -11.52], [0.004, 10.023, -11.461], [0.004, 2.006, -11.469], [2.088, 10.015, -9.875], [2.086, 2.005, -9.88], [5.942, 10.013, -9.872], [5.943, 2.003, -9.874], [0.045, 6.007, -9.812], [4.015, 6.009, -9.43], [6.054, 4.103, -8.653], [6.054, 7.915, -8.65], [1.964, 4.104, -8.655], [1.967, 7.914, -8.651], [6.025, 12.023, -8.501], [2.0, 12.025, -8.503], [4.016, 8.106, -7.105], [4.014, 3.919, -7.105], [8.018, 4.016, -7.109], [8.018, 8.007, -7.108], [4.011, -0.002, -7.096], [0.002, -0.003, -7.062], [4.01, 1.976, -5.669], [4.011, 6.012, -5.731], [4.01, 10.048, -5.669], [8.02, 2.012, -5.687], [8.02, 6.011, -5.691], [8.021, 10.01, -5.688], [6.015, 10.024, -4.253], [6.015, 2.005, -4.253], [6.015, 6.015, -4.253], [2.005, 10.024, -4.253], [2.005, 2.005, -4.253], [2.005, 6.015, -4.253], [6.015, 0.0, -2.835], [6.015, 4.01, -2.835], [6.015, 8.019, -2.835], [2.005, 12.029, -2.835], [2.005, 4.01, -2.835], [2.005, 8.019, -2.835], [0.0, 8.019, -1.418], [0.0, 0.0, -1.418], [0.0, 4.01, -1.418], [4.01, 8.019, -1.418], [4.01, 0.0, -1.418], [4.01, 4.01, -1.418], [0.0, 10.024, 0.0], [0.0, 2.005, 0.0], [0.0, 6.015, 0.0], [4.01, 10.024, 0.0], [4.01, 2.005, 0.0], [4.01, 6.015, 0.0], [2.005, 6.015, 1.418], [2.005, 10.024, 1.418], [2.005, 2.005, 1.418], [6.015, 6.015, 1.418], [6.015, 10.024, 1.418], [6.015, 2.005, 1.418], [2.005, 8.019, 2.835], [2.005, 12.029, 2.835], [2.005, 4.01, 2.835], [6.015, 8.019, 2.835], [6.015, 12.029, 2.835], [6.015, 4.01, 2.835], [4.01, 4.01, 4.253], [4.01, 8.019, 4.253], [4.01, 0.0, 4.253], [8.019, 4.01, 4.253], [8.019, 8.019, 4.253], [8.019, 0.0, 4.253], [4.014, 6.03, 5.67], [3.991, 10.012, 5.654], [4.032, 1.998, 5.746], [8.011, 6.026, 5.649], [7.97, 10.023, 5.662], [8.024, 1.996, 5.662], [2.005, 6.12, 7.048], [1.986, 10.094, 7.031], [6.008, 6.02, 7.078], [1.961, 1.926, 7.126], [5.948, 10.068, 7.104], [6.093, 1.947, 7.167], [2.12, 4.05, 8.462], [6.406, 4.051, 8.515], [1.86, 8.095, 8.531], [1.792, 11.976, 8.585], [6.067, 8.026, 8.593], [6.068, 11.983, 8.665], [4.334, 4.057, 9.67], [0.055, 6.124, 9.806], [3.887, 11.975, 9.809], [3.931, 8.044, 9.827], [7.964, 10.081, 9.867], [1.96, 3.837, 10.943], [3.858, 2.072, 11.164], [3.785, 5.976, 11.184], [3.848, 9.975, 11.311], [7.717, 4.019, 12.014], [7.866, 8.055, 12.092], [7.86, 0.072, 12.135], [5.873, 5.976, 13.212], [1.85, 6.0, 13.285], [5.869, 2.007, 13.313], [5.924, 10.077, 13.294], [1.794, 10.08, 13.31], [1.836, 2.001, 13.347], [3.861, 0.012, 14.265], [3.859, 3.997, 14.298], [7.871, 7.865, 14.446], [7.871, 12.018, 14.49], [7.881, 4.249, 14.519], [3.877, 6.107, 15.428], [3.864, 9.955, 15.471], [7.866, 2.092, 15.585], [7.869, 9.962, 15.582], [3.865, 1.995, 15.591], [1.885, -0.015, 16.646], [5.84, -0.016, 16.643], [1.908, 3.964, 16.71], [5.826, 3.968, 16.705], [1.882, 8.044, 16.665], [5.848, 8.044, 16.665], [3.866, 5.996, 17.791], [7.876, 5.992, 17.506], [3.863, 10.211, 17.866], [7.872, 10.243, 17.924], [3.866, 1.736, 17.962], [7.872, 1.756, 17.942], [3.865, 8.066, 18.906], [7.874, 7.998, 18.874], [3.866, 3.932, 18.934], [7.874, 4.002, 18.889], [1.847, 6.009, 20.033], [5.883, 6.01, 20.035], [1.862, 9.958, 20.059], [5.865, 9.957, 20.06], [1.853, 2.057, 20.087], [5.877, 2.058, 20.088], [3.865, 12.025, 20.928], [7.874, 12.013, 20.865], [3.865, 4.175, 21.285], [7.876, 4.129, 21.253], [3.866, 7.844, 21.263], [7.877, 7.892, 21.243], [3.865, 1.987, 22.29], [7.874, 1.933, 22.287], [3.864, 10.029, 22.277], [7.873, 10.072, 22.281], [1.885, -0.008, 23.359], [5.845, -0.007, 23.36], [1.799, 3.923, 23.439], [5.929, 3.922, 23.438], [1.805, 8.089, 23.43], [5.924, 8.088, 23.429]]}, "structure_relaxed_in_r2scan": {"lattice_angstrom": [[8.019, 0.0, 0.0], [0.0, 12.029, 0.0], [-0.142, -6.031, 39.377]], "species": ["Si", "Si", "Si", "Si", "Si", "Si", "Si", "Si", "Si", "Si", "Er", "Er", "Er", "Er", "Er", "Er", "As", "As", "As", "As", "As", "As", "Ga", "Ga", "Ga", "Ga", "Ga", "Er", "As", "As", "As", "As", "As", "As", "Ga", "Ga", "Ga", "Ga", "Ga", "Ga", "As", "As", "As", "As", "As", "As", "Ga", "Ga", "Ga", "Ga", "Ga", "Ga", "As", "As", "As", "As", "As", "As", "Ga", "Ga", "Ga", "Ga", "Ga", "Ga", "As", "As", "As", "As", "As", "As", "Ga", "Ga", "Ga", "Ga", "Ga", "Ga", "As", "As", "As", "As", "As", "As", "Ga", "Ga", "Ga", "Ga", "Ga", "Ga", "As", "As", "As", "As", "As", "As", "Ga", "Ga", "Ga", "Ga", "Ga", "Ga", "As", "As", "As", "As", "As", "As", "Ga", "Er", "Ga", "Ga", "Er", "Ga", "As", "As", "As", "Ga", "Si", "As", "Er", "Er", "Er", "Er", "Er", "Er", "Si", "Si", "Si", "Si", "Ga", "Si", "Si", "Si", "Si", "Si", "Er", "Er", "Er", "Er", "Er", "Er", "Si", "Si", "Si", "Si", "Si", "Si", "Si", "Si", "Si", "Si", "Er", "Er", "Er", "Er", "Er", "Er", "Si", "Si", "Si", "Si", "Si", "Si", "Si", "Si", "Si", "Si", "Er", "Er", "Er", "Er", "Er", "Er"], "cartesian_positions_angstrom": [[4.011, 12.03, -16.629], [0.001, 12.026, -15.166], [4.012, 3.946, -14.874], [4.012, 8.086, -14.868], [0.001, 7.711, -14.791], [0.001, 4.31, -14.799], [4.01, 10.576, -14.335], [4.01, 1.476, -14.317], [0.0, 9.992, -13.886], [-0.0, 2.033, -13.895], [1.973, 12.028, -12.914], [6.047, 12.028, -12.913], [2.022, 7.993, -12.698], [2.02, 4.035, -12.702], [6.002, 7.992, -12.697], [6.004, 4.036, -12.702], [0.005, 6.014, -12.13], [4.011, 6.012, -12.057], [4.012, 10.033, -11.559], [4.012, 1.996, -11.567], [0.001, 10.02, -11.445], [0.001, 2.009, -11.452], [2.119, 9.989, -9.92], [2.113, 2.037, -9.926], [5.902, 9.987, -9.916], [5.906, 2.038, -9.921], [0.052, 6.011, -9.607], [4.013, 6.014, -9.368], [6.012, 4.086, -8.609], [6.013, 7.939, -8.606], [2.004, 4.085, -8.61], [2.003, 7.94, -8.607], [6.024, 12.029, -8.568], [1.999, 12.029, -8.567], [4.015, 8.122, -7.071], [4.014, 3.906, -7.072], [8.016, 4.004, -7.124], [8.016, 8.021, -7.122], [4.011, -0.0, -7.147], [0.001, 0.0, -7.114], [4.009, 1.954, -5.66], [4.01, 6.014, -5.706], [4.009, 10.075, -5.66], [8.019, 2.002, -5.692], [8.02, 6.013, -5.697], [8.019, 10.027, -5.692], [6.015, 10.024, -4.253], [6.015, 2.005, -4.253], [6.015, 6.015, -4.253], [2.005, 10.024, -4.253], [2.005, 2.005, -4.253], [2.005, 6.015, -4.253], [6.015, 0.0, -2.835], [6.015, 4.01, -2.835], [6.015, 8.019, -2.835], [2.005, 12.029, -2.835], [2.005, 4.01, -2.835], [2.005, 8.019, -2.835], [0.0, 8.019, -1.418], [0.0, 0.0, -1.418], [0.0, 4.01, -1.418], [4.01, 8.019, -1.418], [4.01, 0.0, -1.418], [4.01, 4.01, -1.418], [0.0, 10.024, 0.0], [0.0, 2.005, 0.0], [0.0, 6.015, 0.0], [4.01, 10.024, 0.0], [4.01, 2.005, 0.0], [4.01, 6.015, 0.0], [2.005, 6.015, 1.418], [2.005, 10.024, 1.418], [2.005, 2.005, 1.418], [6.015, 6.015, 1.418], [6.015, 10.024, 1.418], [6.015, 2.005, 1.418], [2.005, 8.019, 2.835], [2.005, 12.029, 2.835], [2.005, 4.01, 2.835], [6.015, 8.019, 2.835], [6.015, 12.029, 2.835], [6.015, 4.01, 2.835], [4.01, 4.01, 4.253], [4.01, 8.019, 4.253], [4.01, 0.0, 4.253], [8.019, 4.01, 4.253], [8.019, 8.019, 4.253], [8.019, 0.0, 4.253], [4.003, 6.032, 5.674], [3.988, 10.012, 5.664], [4.026, 2.0, 5.753], [8.009, 6.026, 5.649], [7.973, 10.023, 5.657], [8.029, 1.998, 5.67], [1.993, 6.112, 7.076], [1.976, 10.088, 7.059], [6.004, 6.014, 7.091], [1.961, 1.94, 7.168], [5.959, 10.073, 7.118], [6.091, 1.957, 7.19], [2.112, 4.068, 8.504], [6.411, 4.064, 8.539], [1.839, 8.086, 8.559], [1.794, 11.97, 8.612], [6.082, 8.033, 8.603], [6.085, 11.976, 8.678], [4.338, 4.078, 9.72], [0.0, 6.151, 9.875], [3.9, 11.973, 9.856], [3.932, 8.058, 9.862], [7.977, 10.08, 9.9], [1.901, 3.817, 11.003], [3.875, 2.082, 11.196], [3.812, 6.007, 11.236], [3.852, 9.984, 11.36], [7.677, 3.99, 12.021], [7.856, 8.089, 12.074], [7.868, 0.064, 12.152], [5.901, 5.976, 13.236], [1.866, 6.005, 13.298], [5.879, 1.984, 13.311], [5.952, 10.072, 13.314], [1.777, 10.078, 13.326], [1.847, 1.971, 13.36], [3.865, -0.003, 14.284], [3.864, 3.995, 14.223], [7.888, 7.867, 14.433], [7.876, 12.019, 14.504], [7.901, 4.311, 14.558], [3.89, 6.113, 15.371], [3.868, 9.912, 15.429], [7.873, 2.105, 15.558], [7.875, 9.944, 15.576], [3.872, 2.012, 15.549], [1.894, -0.013, 16.599], [5.839, -0.013, 16.59], [1.956, 3.954, 16.686], [5.796, 3.957, 16.674], [1.897, 8.026, 16.63], [5.85, 8.02, 16.627], [3.875, 5.999, 17.717], [7.884, 5.982, 17.373], [3.87, 10.199, 17.808], [7.874, 10.243, 17.885], [3.871, 1.738, 17.91], [7.877, 1.74, 17.886], [3.871, 8.06, 18.818], [7.881, 7.98, 18.787], [3.871, 3.927, 18.841], [7.88, 4.0, 18.789], [1.879, 6.003, 19.966], [5.86, 6.003, 19.972], [1.864, 9.915, 19.987], [5.872, 9.912, 19.988], [1.85, 2.073, 20.009], [5.889, 2.075, 20.009], [3.869, 12.013, 20.853], [7.88, 12.008, 20.827], [3.868, 4.077, 21.149], [7.877, 4.122, 21.132], [3.868, 7.926, 21.126], [7.878, 7.878, 21.13], [3.868, 1.957, 22.183], [7.878, 1.953, 22.213], [3.868, 10.036, 22.177], [7.877, 10.041, 22.206], [1.901, -0.015, 23.226], [5.835, -0.015, 23.227], [1.81, 3.929, 23.271], [5.926, 3.929, 23.272], [1.811, 8.069, 23.27], [5.924, 8.07, 23.27]]}}, {"contact_face": "(11-20)", "contact_strains_percent": [6.4, -2.6], "area_angstrom2": 96.5, "formula": "As52Er31Ga48Si39", "electron_barrier_eV": 0.17, "hole_barrier_eV": 1.05, "interface_energy_J_per_m2": -0.02, "rough_electron_barriers_at_the_semiconductors_upper_and_lower_faces_from_the_field_in_its_middle_eV": [0.23, 0.12], "k_mesh": [4, 2, 1], "largest_force_eV_per_angstrom": 0.058, "relaxation_settled": true, "thickest_mixed_layer_angstrom": 2.3, "contact_atoms": 70, "contact_atoms_over_3.6_angstrom_from_the_semiconductors": 48, "structure_from_the_learned_potential": {"lattice_angstrom": [[0.0, 8.019, 0.0], [-12.029, 0.0, 0.0], [3.603, -4.01, 38.831]], "species": ["Si", "Si", "Si", "Si", "Si", "Si", "Si", "Si", "Si", "Si", "Er", "Er", "Er", "Er", "Er", "Er", "As", "As", "As", "As", "As", "Ga", "Ga", "Ga", "Ga", "Ga", "Ga", "Er", "As", "As", "As", "As", "As", "As", "Ga", "Ga", "Ga", "Ga", "Ga", "Ga", "As", "As", "As", "As", "As", "As", "Ga", "Ga", "Ga", "Ga", "Ga", "Ga", "As", "As", "As", "As", "As", "As", "Ga", "Ga", "Ga", "Ga", "Ga", "Ga", "As", "As", "As", "As", "As", "As", "Ga", "Ga", "Ga", "Ga", "Ga", "Ga", "As", "As", "As", "As", "As", "As", "Ga", "Ga", "Ga", "Ga", "Ga", "Ga", "As", "As", "As", "As", "As", "As", "Ga", "Ga", "Ga", "Ga", "Ga", "Ga", "As", "As", "As", "As", "As", "As", "Ga", "Ga", "Ga", "Ga", "Ga", "Ga", "As", "As", "As", "As", "As", "Er", "Er", "Er", "Er", "Er", "Er", "Si", "Si", "Si", "Si", "Si", "Si", "Si", "Si", "Si", "Er", "Er", "Er", "Er", "Er", "Er", "Si", "Si", "Si", "Si", "Si", "Si", "Si", "Si", "Si", "Si", "Er", "Er", "Er", "Er", "Er", "Er", "Si", "Si", "Si", "Si", "Si", "Si", "Si", "Si", "Si", "Si", "Er", "Er", "Er", "Er", "Er", "Er"], "cartesian_positions_angstrom": [[-1.628, 2.014, -17.265], [-1.618, 6.022, -15.411], [-9.605, 2.012, -15.055], [-9.449, 6.022, -15.035], [-5.816, 2.012, -14.875], [-5.83, 6.021, -14.876], [-1.505, 2.014, -14.901], [-3.585, 6.021, -13.999], [-11.629, 6.022, -14.052], [-3.673, 2.012, -13.762], [-9.653, 8.009, -12.906], [-9.65, 4.032, -12.912], [-5.641, 4.024, -12.708], [-5.644, 8.016, -12.709], [-1.613, 7.97, -12.853], [-1.615, 4.078, -12.844], [-11.505, 2.018, -12.136], [-7.713, 2.007, -11.773], [-7.84, 6.017, -11.674], [-3.823, 6.02, -11.43], [-11.971, 6.029, -11.356], [-3.374, 2.0, -11.293], [-9.66, 2.009, -10.219], [-5.701, 2.002, -10.146], [-9.844, 6.016, -10.018], [-6.022, 6.013, -9.91], [-1.871, 6.009, -9.742], [-0.659, 1.974, -9.649], [-2.082, 3.978, -8.478], [-2.098, 0.006, -8.459], [-10.016, 3.961, -8.648], [-10.026, 0.049, -8.647], [-6.007, 0.059, -8.598], [-6.002, 3.946, -8.6], [-4.077, 8.004, -7.048], [-4.063, 4.013, -7.06], [-8.028, 0.035, -7.141], [-8.022, 3.979, -7.14], [-0.049, 7.974, -7.082], [-0.042, 4.046, -7.092], [-8.028, 6.015, -5.74], [-8.022, 2.005, -5.693], [-4.03, 6.006, -5.659], [-4.022, 2.002, -5.671], [0.032, 6.008, -5.671], [0.016, 2.002, -5.706], [-6.015, 2.005, -4.253], [-6.015, 6.015, -4.253], [-2.005, 2.005, -4.253], [-2.005, 6.015, -4.253], [-10.024, 2.005, -4.253], [-10.024, 6.015, -4.253], [-6.015, 4.01, -2.835], [-6.015, 0.0, -2.835], [-2.005, 4.01, -2.835], [-2.005, 0.0, -2.835], [-10.024, 4.01, -2.835], [-10.024, 0.0, -2.835], [-4.01, 0.0, -1.418], [-4.01, 4.01, -1.418], [0.0, 0.0, -1.418], [0.0, 4.01, -1.418], [-8.019, 0.0, -1.418], [-8.019, 4.01, -1.418], [-4.01, 2.005, 0.0], [-4.01, 6.015, 0.0], [0.0, 2.005, 0.0], [0.0, 6.015, 0.0], [-8.019, 2.005, 0.0], [-8.019, 6.015, 0.0], [-2.005, 6.015, 1.418], [-2.005, 2.005, 1.418], [-10.024, 6.015, 1.418], [-10.024, 2.005, 1.418], [-6.015, 6.015, 1.418], [-6.015, 2.005, 1.418], [-2.005, 0.0, 2.835], [-2.005, 4.01, 2.835], [-10.024, 0.0, 2.835], [-10.024, 4.01, 2.835], [-6.015, 0.0, 2.835], [-6.015, 4.01, 2.835], [0.0, 4.01, 4.253], [0.0, 0.0, 4.253], [-8.019, 4.01, 4.253], [-8.019, 0.0, 4.253], [-4.01, 4.01, 4.253], [-4.01, 0.0, 4.253], [-0.004, 6.014, 5.672], [-0.018, 2.005, 5.698], [-8.014, 6.014, 5.682], [-7.987, 2.004, 5.699], [-4.015, 6.014, 5.69], [-4.023, 2.004, 5.674], [-10.03, 6.018, 7.057], [-10.012, 2.008, 7.053], [-1.995, 6.017, 7.085], [-2.051, 2.006, 7.101], [-6.024, 6.016, 7.109], [-5.981, 2.004, 7.146], [-10.015, 0.006, 8.494], [-10.014, 4.011, 8.495], [-2.113, 4.021, 8.536], [-2.114, 8.011, 8.539], [-5.92, 4.027, 8.571], [-5.919, 8.001, 8.574], [-0.046, 3.869, 9.789], [-0.047, 0.158, 9.788], [-7.985, 8.022, 9.866], [-7.984, 4.018, 9.866], [-3.996, 4.6, 10.162], [-3.995, 7.423, 10.172], [-0.1, 6.024, 11.293], [-4.001, 2.017, 11.382], [-8.011, 2.01, 11.488], [-7.997, 6.021, 11.507], [-0.032, 2.012, 11.508], [-10.036, 3.968, 12.497], [-10.035, 0.053, 12.496], [-5.955, 0.016, 12.5], [-5.959, 4.01, 12.501], [-2.065, 0.01, 12.56], [-2.062, 4.015, 12.564], [-4.029, 6.02, 13.55], [-11.917, 6.019, 13.729], [-4.024, 2.012, 13.73], [-9.56, 6.021, 14.508], [-10.024, 2.011, 14.705], [-6.192, 2.013, 14.684], [-1.87, 2.013, 14.729], [-6.145, 6.023, 14.71], [-2.022, 6.022, 14.846], [-4.032, 4.027, 15.85], [-4.032, -0.004, 15.849], [-0.022, 3.987, 15.893], [-0.024, 0.037, 15.892], [-7.989, 3.982, 15.911], [-7.989, 0.041, 15.912], [-10.053, 6.022, 16.883], [-10.03, 2.011, 17.004], [-5.792, 6.019, 17.101], [-5.811, 2.009, 17.067], [-2.378, 6.02, 17.228], [-2.237, 2.011, 17.097], [-7.982, 6.022, 18.058], [-7.974, 2.012, 18.162], [-12.127, 6.023, 18.051], [-12.093, 2.012, 18.16], [-10.05, 4.047, 19.246], [-10.05, -0.024, 19.246], [-6.046, 4.007, 19.255], [-6.047, 0.016, 19.255], [-1.958, 3.988, 19.308], [-1.958, 0.035, 19.308], [-3.981, 6.02, 20.034], [-4.0, 2.011, 20.157], [-12.089, 6.018, 20.406], [-11.822, 2.008, 20.547], [-8.002, 6.019, 20.383], [-8.27, 2.011, 20.527], [-2.109, 6.023, 21.567], [-2.023, 2.013, 21.558], [-5.902, 6.022, 21.47], [-6.012, 2.013, 21.45], [-4.029, 4.023, 22.569], [-4.03, 0.002, 22.569], [-0.056, 4.068, 22.696], [-0.056, -0.046, 22.696], [-7.993, 4.054, 22.631], [-7.993, -0.03, 22.628]]}, "structure_relaxed_in_r2scan": {"lattice_angstrom": [[0.0, 8.019, 0.0], [-12.029, 0.0, 0.0], [3.608, -4.007, 38.588]], "species": ["Si", "Si", "Si", "Si", "Si", "Si", "Si", "Si", "Si", "Si", "Er", "Er", "Er", "Er", "Er", "Er", "As", "As", "As", "As", "As", "Ga", "Ga", "Ga", "Ga", "Ga", "Ga", "Er", "As", "As", "As", "As", "As", "As", "Ga", "Ga", "Ga", "Ga", "Ga", "Ga", "As", "As", "As", "As", "As", "As", "Ga", "Ga", "Ga", "Ga", "Ga", "Ga", "As", "As", "As", "As", "As", "As", "Ga", "Ga", "Ga", "Ga", "Ga", "Ga", "As", "As", "As", "As", "As", "As", "Ga", "Ga", "Ga", "Ga", "Ga", "Ga", "As", "As", "As", "As", "As", "As", "Ga", "Ga", "Ga", "Ga", "Ga", "Ga", "As", "As", "As", "As", "As", "As", "Ga", "Ga", "Ga", "Ga", "Ga", "Ga", "As", "As", "As", "As", "As", "As", "Ga", "Ga", "Ga", "Ga", "Ga", "Ga", "As", "As", "As", "As", "As", "Er", "Er", "Er", "Er", "Er", "Er", "Si", "Si", "Si", "Si", "Si", "Si", "Si", "Si", "Si", "Er", "Er", "Er", "Er", "Er", "Er", "Si", "Si", "Si", "Si", "Si", "Si", "Si", "Si", "Si", "Si", "Er", "Er", "Er", "Er", "Er", "Er", "Si", "Si", "Si", "Si", "Si", "Si", "Si", "Si", "Si", "Si", "Er", "Er", "Er", "Er", "Er", "Er"], "cartesian_positions_angstrom": [[-1.623, 2.009, -17.154], [-1.627, 6.019, -15.278], [-9.633, 2.009, -14.958], [-9.355, 6.019, -14.906], [-5.785, 2.009, -14.83], [-5.948, 6.018, -14.776], [-1.462, 2.01, -14.795], [-3.66, 6.018, -13.995], [-11.61, 6.018, -14.017], [-3.664, 2.009, -13.773], [-9.691, 8.016, -12.875], [-9.69, 4.022, -12.875], [-5.65, 4.022, -12.717], [-5.651, 8.014, -12.718], [-1.644, 7.905, -12.888], [-1.644, 4.133, -12.885], [-11.55, 2.011, -12.072], [-7.761, 2.008, -11.708], [-7.844, 6.018, -11.671], [-3.847, 6.018, -11.471], [-11.977, 6.02, -11.381], [-3.461, 2.008, -11.362], [-9.774, 2.008, -10.182], [-5.721, 2.007, -10.146], [-9.841, 6.016, -10.03], [-6.021, 6.016, -9.934], [-1.887, 6.015, -9.788], [-0.981, 1.999, -9.787], [-2.074, 4.039, -8.421], [-2.077, -0.032, -8.416], [-10.005, 3.977, -8.625], [-10.006, 0.036, -8.625], [-5.994, 0.054, -8.592], [-5.993, 3.958, -8.593], [-4.074, 8.008, -7.053], [-4.072, 4.02, -7.055], [-8.012, 0.023, -7.149], [-8.012, 3.989, -7.148], [-0.005, 7.985, -7.103], [-0.005, 4.044, -7.105], [-8.017, 6.016, -5.721], [-8.017, 2.006, -5.692], [-4.032, 6.014, -5.646], [-4.026, 2.005, -5.66], [0.033, 6.014, -5.664], [0.017, 2.005, -5.697], [-6.015, 2.005, -4.253], [-6.015, 6.015, -4.253], [-2.005, 2.005, -4.253], [-2.005, 6.015, -4.253], [-10.024, 2.005, -4.253], [-10.024, 6.015, -4.253], [-6.015, 4.01, -2.835], [-6.015, 0.0, -2.835], [-2.005, 4.01, -2.835], [-2.005, 0.0, -2.835], [-10.024, 4.01, -2.835], [-10.024, 0.0, -2.835], [-4.01, 0.0, -1.418], [-4.01, 4.01, -1.418], [0.0, 0.0, -1.418], [0.0, 4.01, -1.418], [-8.019, 0.0, -1.418], [-8.019, 4.01, -1.418], [-4.01, 2.005, 0.0], [-4.01, 6.015, 0.0], [0.0, 2.005, 0.0], [0.0, 6.015, 0.0], [-8.019, 2.005, 0.0], [-8.019, 6.015, 0.0], [-2.005, 6.015, 1.418], [-2.005, 2.005, 1.418], [-10.024, 6.015, 1.418], [-10.024, 2.005, 1.418], [-6.015, 6.015, 1.418], [-6.015, 2.005, 1.418], [-2.005, 0.0, 2.835], [-2.005, 4.01, 2.835], [-10.024, 0.0, 2.835], [-10.024, 4.01, 2.835], [-6.015, 0.0, 2.835], [-6.015, 4.01, 2.835], [0.0, 4.01, 4.253], [0.0, 0.0, 4.253], [-8.019, 4.01, 4.253], [-8.019, 0.0, 4.253], [-4.01, 4.01, 4.253], [-4.01, 0.0, 4.253], [-0.005, 6.015, 5.672], [-0.024, 2.005, 5.697], [-8.014, 6.015, 5.684], [-7.983, 2.005, 5.696], [-4.011, 6.015, 5.693], [-4.021, 2.005, 5.671], [-10.032, 6.017, 7.087], [-10.013, 2.007, 7.069], [-1.984, 6.016, 7.122], [-2.053, 2.006, 7.131], [-6.026, 6.016, 7.14], [-5.978, 2.006, 7.168], [-10.016, 0.008, 8.514], [-10.016, 4.006, 8.514], [-2.107, 4.017, 8.56], [-2.108, 8.015, 8.562], [-5.919, 4.023, 8.587], [-5.918, 8.009, 8.589], [-0.046, 3.858, 9.837], [-0.046, 0.158, 9.837], [-7.979, 8.02, 9.891], [-7.979, 4.017, 9.891], [-3.995, 4.695, 10.177], [-3.995, 7.335, 10.181], [-0.129, 6.019, 11.316], [-3.976, 2.011, 11.368], [-8.017, 2.009, 11.493], [-7.972, 6.018, 11.49], [-0.038, 2.009, 11.525], [-10.056, 3.984, 12.527], [-10.056, 0.036, 12.526], [-5.901, 0.038, 12.541], [-5.902, 3.984, 12.542], [-2.094, 0.013, 12.618], [-2.093, 4.009, 12.619], [-4.049, 6.02, 13.553], [-11.936, 6.02, 13.716], [-4.012, 2.011, 13.711], [-9.616, 6.021, 14.537], [-10.041, 2.011, 14.635], [-6.196, 2.011, 14.66], [-1.832, 2.011, 14.696], [-6.164, 6.021, 14.689], [-2.037, 6.021, 14.811], [-4.016, 4.029, 15.792], [-4.016, -0.006, 15.791], [-0.025, 4.021, 15.856], [-0.024, 0.001, 15.856], [-7.991, 3.994, 15.883], [-7.991, 0.028, 15.882], [-10.046, 6.021, 16.858], [-10.04, 2.011, 16.912], [-5.709, 6.021, 17.049], [-5.761, 2.011, 17.014], [-2.419, 6.021, 17.169], [-2.266, 2.011, 17.052], [-7.941, 6.021, 17.951], [-7.956, 2.011, 18.03], [-12.158, 6.021, 17.947], [-12.108, 2.011, 18.052], [-10.044, 4.06, 19.149], [-10.044, -0.038, 19.149], [-6.077, 4.014, 19.166], [-6.077, 0.009, 19.166], [-1.935, 4.001, 19.208], [-1.935, 0.022, 19.208], [-3.998, 6.021, 19.94], [-3.996, 2.011, 19.974], [-12.085, 6.021, 20.269], [-11.874, 2.011, 20.4], [-7.991, 6.021, 20.266], [-8.17, 2.012, 20.358], [-2.113, 6.022, 21.388], [-2.053, 2.012, 21.432], [-5.917, 6.021, 21.349], [-5.966, 2.012, 21.351], [-4.027, 4.04, 22.384], [-4.028, -0.016, 22.384], [-0.043, 4.079, 22.516], [-0.044, -0.056, 22.516], [-8.0, 4.048, 22.461], [-8.0, -0.025, 22.461]]}}], "notes_on_the_results": {"notes": ["in cells 1 and 2 the two interfaces together are rich in the semiconductor's anions, as the search could choose among a face's endings and add atoms; a real contact with fewer to draw on could have another barrier", "at electron barriers under 0.23 eV the Fermi level is inside r²SCAN's own conduction band, whose electrons may hold the barrier up", "in all of its cells the two crystals have mixed, so the interface isn't abrupt: the barrier there is that of the mixed layer found, and not of the contact's own crystal and face, and the interface energy includes the heat of that reaction, as far as this thin cell and short search let it go", "the search could add or remove atoms at the chemical potentials given, as if from a reservoir, and the interface energy includes what that gained; had the two crystals been their only source, with pure elements left over, the same cells would give 0.77 J/m², or less if those elements reacted in turn", "the calculated gap is 0.2 to 0.4 eV narrower than the measured one"]}, "run_times": ["structure search with the learned potential PET-MAD, 2 runs (170 to 172 atoms): 444 to 876 s each on 16 vCPUs (AMD EPYC, Intel Xeon).", "r²SCAN relaxation in our DFT code, 2 runs (170 to 172 atoms): 457 to 1,829 s each on 16 vCPUs (AMD EPYC, Intel Xeon).", "r²SCAN single point in our DFT code (172 atoms): 357 s on 60 vCPUs (AMD EPYC).", "r²SCAN single point in our DFT code (170 atoms): 113 s on 60 vCPUs (AMD EPYC)."]}